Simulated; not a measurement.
{"formula": "C16H12CoN2O4", "space_group": "Cc", "property": "electric field gradients and quadrupole couplings", "method": {"name": "r²SCAN+rVV10", "program": "dft", "known_error": "In our tests on 74 crystals, none a known magnet or with a U, 83 quadrupole couplings lay typically 10% from the measured ones, but small ones can be far off, and in four salts with nearly degenerate d orbitals Fe's Mössbauer splittings were mostly 1.6 to 3 times too large."}, "notes": ["The gradients are for atoms at rest. Vzz is the tensor's principal value of largest size. A coupling is the size of eQVzz/h, for the isotope's tabulated quadrupole moment Q (Stone, IAEA, INDC(NDS)-0833, 2021). A site's number counts its element's sites in the structure's order.", "The gradients are those of the magnetic state, whose order, uneven filling of the orbitals or slight distortion can give a site a gradient or an asymmetry that the structure's symmetry forbids. Where it makes a site's atoms differ, the largest is given. An NQR line leaves out the hyperfine field of that order, which would split it.", "Our tests had no ²H, and no ¹⁴N in a molecule. Where water or a CH₃, NH₃ or NH₄ group turns, a measured coupling is an average, and can be far smaller.", "The remaining notes are on the crystal's structure and ground state.", "Without a U, the gap in r²SCAN+rVV10 of a compound with moments on an open d shell can be several times too narrow.", "r²SCAN+rVV10 can choose the wrong magnetic order, or give one to a crystal that really has none."], "caution": "Some of these results are doubtful; see the notes after them.", "values": {"sites": {"N1": {"Vzz_1e21_V_per_m2": -6.35, "asymmetry": 0.12, "isotope": "14N", "quadrupole_coupling_size_MHz": 3.14, "highest_NQR_line_MHz": 2.45}, "N2": {"Vzz_1e21_V_per_m2": -6.09, "asymmetry": 0.09, "isotope": "14N", "quadrupole_coupling_size_MHz": 3.01, "highest_NQR_line_MHz": 2.32}, "H1": {"Vzz_1e21_V_per_m2": 2.89, "asymmetry": 0.06, "isotope": "2H", "quadrupole_coupling_size_MHz": 0.199, "highest_NQR_line_MHz": 0.153}, "H2": {"Vzz_1e21_V_per_m2": 2.75, "asymmetry": 0.07, "isotope": "2H", "quadrupole_coupling_size_MHz": 0.19, "highest_NQR_line_MHz": 0.146}, "H3": {"Vzz_1e21_V_per_m2": 2.74, "asymmetry": 0.05, "isotope": "2H", "quadrupole_coupling_size_MHz": 0.19, "highest_NQR_line_MHz": 0.145}, "H4": {"Vzz_1e21_V_per_m2": 2.8, "asymmetry": 0.08, "isotope": "2H", "quadrupole_coupling_size_MHz": 0.194, "highest_NQR_line_MHz": 0.149}, "H5": {"Vzz_1e21_V_per_m2": 2.67, "asymmetry": 0.07, "isotope": "2H", "quadrupole_coupling_size_MHz": 0.185, "highest_NQR_line_MHz": 0.142}, "H6": {"Vzz_1e21_V_per_m2": 2.77, "asymmetry": 0.07, "isotope": "2H", "quadrupole_coupling_size_MHz": 0.191, "highest_NQR_line_MHz": 0.147}, "H7": {"Vzz_1e21_V_per_m2": 2.71, "asymmetry": 0.09, "isotope": "2H", "quadrupole_coupling_size_MHz": 0.187, "highest_NQR_line_MHz": 0.145}, "H8": {"Vzz_1e21_V_per_m2": 2.89, "asymmetry": 0.07, "isotope": "2H", "quadrupole_coupling_size_MHz": 0.2, "highest_NQR_line_MHz": 0.153}, "H9": {"Vzz_1e21_V_per_m2": 2.77, "asymmetry": 0.04, "isotope": "2H", "quadrupole_coupling_size_MHz": 0.191, "highest_NQR_line_MHz": 0.146}, "H10": {"Vzz_1e21_V_per_m2": 2.81, "asymmetry": 0.07, "isotope": "2H", "quadrupole_coupling_size_MHz": 0.194, "highest_NQR_line_MHz": 0.149}, "H11": {"Vzz_1e21_V_per_m2": 2.81, "asymmetry": 0.04, "isotope": "2H", "quadrupole_coupling_size_MHz": 0.194, "highest_NQR_line_MHz": 0.148}, "H12": {"Vzz_1e21_V_per_m2": 2.86, "asymmetry": 0.05, "isotope": "2H", "quadrupole_coupling_size_MHz": 0.197, "highest_NQR_line_MHz": 0.151}, "Co": {"Vzz_1e21_V_per_m2": -5.45, "asymmetry": 0.71, "Vzz_axis": "towards a neighbouring N", "isotope": "59Co", "quadrupole_coupling_size_MHz": 55.3, "highest_NQR_line_MHz": 11.2}, "C1": {"Vzz_1e21_V_per_m2": 3.24, "asymmetry": 0.47}, "C2": {"Vzz_1e21_V_per_m2": 3.33, "asymmetry": 0.41}, "C3": {"Vzz_1e21_V_per_m2": 3.0, "asymmetry": 0.12}, "C4": {"Vzz_1e21_V_per_m2": 3.76, "asymmetry": 0.15}, "C5": {"Vzz_1e21_V_per_m2": 3.45, "asymmetry": 0.45}, "C6": {"Vzz_1e21_V_per_m2": 3.5, "asymmetry": 0.89}, "C7": {"Vzz_1e21_V_per_m2": 3.03, "asymmetry": 0.06}, "C8": {"Vzz_1e21_V_per_m2": 3.1, "asymmetry": 0.99}, "C9": {"Vzz_1e21_V_per_m2": 2.84, "asymmetry": 0.07}, "C10": {"Vzz_1e21_V_per_m2": 2.92, "asymmetry": 0.93}, "C11": {"Vzz_1e21_V_per_m2": 3.59, "asymmetry": 0.19}, "C12": {"Vzz_1e21_V_per_m2": 2.82, "asymmetry": 0.12}, "C13": {"Vzz_1e21_V_per_m2": 3.41, "asymmetry": 0.44}, "C14": {"Vzz_1e21_V_per_m2": 3.46, "asymmetry": 0.47}, "C15": {"Vzz_1e21_V_per_m2": 2.84, "asymmetry": 0.49}, "C16": {"Vzz_1e21_V_per_m2": 2.96, "asymmetry": 0.86}, "O1": {"Vzz_1e21_V_per_m2": -12.1, "asymmetry": 0.39, "isotope": "17O", "quadrupole_coupling_size_MHz": 7.5, "highest_NQR_line_MHz": 2.19}, "O2": {"Vzz_1e21_V_per_m2": 9.35, "asymmetry": 0.86, "isotope": "17O", "quadrupole_coupling_size_MHz": 5.79, "highest_NQR_line_MHz": 1.57}, "O3": {"Vzz_1e21_V_per_m2": 10.2, "asymmetry": 0.68, "isotope": "17O", "quadrupole_coupling_size_MHz": 6.32, "highest_NQR_line_MHz": 1.76}, "O4": {"Vzz_1e21_V_per_m2": -14.0, "asymmetry": 0.22, "isotope": "17O", "quadrupole_coupling_size_MHz": 8.68, "highest_NQR_line_MHz": 2.58}}}, "structure": {"cell": {"a": 9.818, "b": 22.293, "c": 8.709, "beta": 129.34}, "sites": [["N", "4a", 0.0053, 0.0535, -0.0133], ["N", "4a", 0.1777, 0.3644, 0.2995], ["H", "4a", 0.0232, 0.473, 0.219], ["H", "4a", 0.1038, 0.2874, 0.8015], ["H", "4a", 0.0841, 0.3009, 0.0786], ["H", "4a", 0.1145, 0.088, 0.6558], ["H", "4a", 0.119, 0.1315, 0.148], ["H", "4a", 0.1585, 0.3579, 0.6715], ["H", "4a", 0.2547, 0.4232, 0.5258], ["H", "4a", 0.3322, 0.0797, 0.4698], ["H", "4a", 0.3373, 0.0918, 0.0136], ["H", "4a", 0.4081, 0.4717, 0.8477], ["H", "4a", 0.4528, 0.2966, 0.9469], ["H", "4a", 0.4808, 0.2688, 0.703], ["Co", "4a", 0.3198, 0.4027, 0.2336], ["C", "4a", 0.0156, 0.244, 0.5337], ["C", "4a", 0.0436, 0.2484, 0.7054], ["C", "4a", 0.041, 0.2732, 0.2805], ["C", "4a", 0.0651, 0.2874, 0.453], ["C", "4a", 0.0955, 0.4429, 0.882], ["C", "4a", 0.0985, 0.3121, 0.2091], ["C", "4a", 0.1223, 0.0394, 0.6609], ["C", "4a", 0.1232, 0.0829, 0.1592], ["C", "4a", 0.1412, 0.3433, 0.5413], ["C", "4a", 0.1955, 0.3797, 0.4613], ["C", "4a", 0.244, -0.0095, 0.3409], ["C", "4a", 0.2416, 0.0534, 0.3365], ["C", "4a", 0.361, 0.0438, 0.0228], ["C", "4a", 0.4887, 0.3003, 0.2716], ["C", "4a", 0.4912, 0.0203, 0.2004], ["C", "4a", 0.5059, 0.5067, 0.4894], ["O", "4a", 0.0672, 0.3884, 0.8803], ["O", "4a", 0.2174, 0.4705, 0.045], ["O", "4a", 0.422, 0.3475, 0.1603], ["O", "4a", 0.5057, 0.2944, 0.4248]], "relaxed_in": "r²SCAN+rVV10", "starting_structure": "a measured one from the Crystallography Open Database"}, "ground_state": {"method": "r²SCAN+rVV10", "program": "dft", "energy_above_hull_meV_per_atom": 224, "magnetic_order": "ferromagnetic", "kind_of_order_is_decided_in_this_method": false}, "notes_on_the_results": {"notes": ["By Löwdin's projections, Co's d orbitals hold 7.28 electrons, and dxy + dx²−y² − (dxz + dyz)/2 − dz² is −0.21, with z along the axis of Vzz. These counts move charge from anions to cations, so they compare only between sites with like neighbours, and to about 0.03 electron. A positive imbalance makes Vzz more positive, but uneven p orbitals, which aren't counted, often outweigh it.", "Where the asymmetry is near 1, Vzz's sign and axis say little.", "The remaining notes are on the crystal's structure and ground state.", "The crystal's relaxation moved far from the starting structure.", "Its volume ends 7% smaller and its cell's a ends 16% shorter than in the measured structure from which it began.", "The magnetic order is undecided, since the lowest states are too close to rank with confidence.", "The gap depends on the order: in r²SCAN+rVV10 and on the same k-points, another state, with opposed spins and no net moment, has a gap that is 0.17 eV wider."]}, "run_times": {"this_property": ["r²SCAN+rVV10 single point with electric field gradients (70 atoms, 60 k-points, spin-polarised): 2.9 min on 16 vCPUs (AMD EPYC).", "r²SCAN+rVV10 single point (70 atoms, 60 k-points, spin-polarised): 2.8 min on 16 vCPUs (AMD EPYC).", "Together these used 91 vCPU-minutes."]}}